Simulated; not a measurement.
{"formula": "SrCa3Te4", "space_group": "Cmmm", "property": "surface energy and band edges", "of": {"face": "(0 1 0)", "terminations": ["SrCaTe2, with Ca2Te2 at 3.21 Å beneath it as cut", "Ca2Te2, with SrCaTe2 at 3.21 Å beneath it as cut"]}, "method": {"name": "r²SCAN+rVV10 on a slab, with HSE06 for the band edges that are marked so", "program": "dft", "known_error": "In our tests on ten faces, ionisation energies were on average 0.4 eV off in HSE06 and 0.8 in r²SCAN, and up to 1.1 and 1.7 too low (MgO), and seven faces' affinities 0.3 and 0.4 eV off on average, and up to 0.9 and 1.2; the surface energy is untested."}, "notes": ["The cut breaks 7.3 Ca–Te (3.16 to 3.22 Å) and 2.4 Sr–Te (3.27 Å) bonds per nm², for the two new faces together.", "The slab's two sides differ, so its energy and stress are their means, and any pair of numbers is in the order of the terminations.", "The slab is bare and stoichiometric. A learned potential (PET-OMat) chose its cut and starting positions, from which r²SCAN+rVV10 relaxed it, with its middle held. A reconstruction may have been missed.", "The remaining notes are on the crystal's structure and ground state.", "The gap in r²SCAN+rVV10 is typically 20 to 30% too narrow, by our tests.", "With spin–orbit coupling a gap in r²SCAN+rVV10 is usually too narrow, so it needn't be nearer the real one than the gap without."], "values": {"mean_surface_energy_J_per_m2": 0.45, "ionisation_energy_eV": [4.56, 4.88], "electron_affinity_eV": [2.64, 2.95], "ionisation_energy_hse06_eV": [4.74, 5.05], "electron_affinity_hse06_eV": [2.43, 2.74], "mean_tensile_surface_stress_averaged_over_directions_N_per_m": 0.7, "outer_atoms_move_out_from_slab_middle_A": [{"Sr": -0.03, "Te": 0.05, "Ca": -0.12}, {"Te": 0.09, "Ca": -0.13}]}, "structure": {"cell": {"a": 9.095, "b": 12.858, "c": 4.545}, "sites": [["Sr", "2a", 0, 0, 0], ["Ca", "2b", 0.5, 0, 0], ["Ca", "4f", 0.25, 0.25, 0.5], ["Te", "4h", 0.2586, 0, 0.5], ["Te", "4i", 0, 0.2543, 0]], "relaxed_in": "r²SCAN+rVV10", "starting_structure": "a calculated one from the Alexandria database", "slab": {"atoms": 24, "thickness_A": 19.3, "surface_cell": {"a": 4.55, "b": 9.1, "gamma": 90.0}}}, "ground_state": {"method": "r²SCAN+rVV10", "program": "dft", "energy_above_hull_meV_per_atom": 9, "magnetic_order": "none"}, "notes_on_the_results": {"notes": ["The values leave out spin–orbit coupling, which takes the crystal's gap from 1.92 to 1.65 eV, and can move both band edges."]}, "run_times": {"this_property": ["The learned potential PET-OMat, first guess at the structure, which DFT may not use (8 atoms): 10 s on 4 vCPUs (AMD EPYC).", "The learned potential PET-OMat, screening and relaxations of candidate slabs, 3 runs (at most 128 atoms): from 22 s (1 face) to 2.2 min (13 faces) on 16 vCPUs, summing to 3.0 min.", "r²SCAN+rVV10 relaxation in a fixed cell, 6 runs (cell with vacuum): from 13 s (16 atoms, 8 k-points, 4 steps) to 69 s (48 atoms, 6 k-points, 5 steps) on 16 vCPUs (AMD EPYC), summing to 3.2 min.", "r²SCAN+rVV10 single point, 5 runs (cell with vacuum): from 17 s (32 atoms, 9 k-points) to 40 s (48 atoms, 6 k-points) on 16 vCPUs (AMD EPYC), summing to 2.4 min.", "r²SCAN+rVV10 single point, 9 runs: from 10 s (8 atoms, 72 k-points) to 56 s (24 atoms, 15 k-points, cell with vacuum) on 4 vCPUs (AMD EPYC), summing to 4.0 min.", "r²SCAN+rVV10 single point with band energies, 3 runs (cell with vacuum): from 36 s (24 atoms, 15 k-points, bands at 18 k-points) to 1.8 min (48 atoms, 6 k-points, bands at 17 k-points) on 16 vCPUs (AMD EPYC), summing to 3.5 min.", "r²SCAN+rVV10 single point with band energies (8 atoms, 45 k-points, bands at 1 k-point): 7 s on 4 vCPUs (AMD EPYC).", "HSE06 single point with band energies (8 atoms, 45 k-points, bands at 1 k-point): 33 s on 16 vCPUs (AMD EPYC).", "HSE06 single point, 3 runs (cell with vacuum): from 40 s (16 atoms, 6 k-points) to 75 s (32 atoms, 4 k-points) on 16 vCPUs (AMD EPYC), summing to 2.6 min.", "Together these used 4.3 vCPU-hours.", "These runs were for 3 cuts of its faces together."]}}